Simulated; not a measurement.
{"formula": "Fr2AuAsCl6", "space_group": "Fm-3m", "property": "relaxed structure and formation energy", "method": {"name": "r²SCAN+rVV10", "program": "our DFT code", "known_error": "On compounds with a large volume per atom in our tests, it missed measured formation enthalpies by 0.06 eV per atom and volumes by 1.7% on average."}, "notes": ["The values with spin–orbit coupling rest on a further run, with no atom moved. All the others leave it out. In our tests on six compounds, our DFT code and VASP differed by 0.01 eV per atom on average in the coupling's effect on the formation energy.", "The hull is built from a list of measured and predicted phases of these elements, in the same method. Most of those were relaxed by a learned potential and then loosely by DFT, which in a few left the potential's cell as it was.", "Our list of phases has no other structure of this formula, so none was compared.", "Nearly all the compounds of Fr from which the hull is built are copies of like elements' compounds, so a missing competing phase is likelier than usual.", "Francium has no stable isotope, so this crystal is radioactive."], "caution": "Some of these results are doubtful; see the notes after them.", "values": {"formation_energy_eV_per_atom": -1.339, "energy_above_hull_meV_per_atom": 91, "band_gap_eV": 0.22, "gap_is_direct": false, "least_direct_gap_eV": 1.6, "density_g_per_cm3": 5.52, "volume_Å3_per_atom": 28.0, "magnetic_order": "none", "formation_energy_with_spin_orbit_eV_per_atom": -1.328, "band_gap_with_spin_orbit_eV": 0.13, "least_direct_gap_with_spin_orbit_eV": 1.49, "dimensions_of_bonding": 3, "is_polar": false, "nearest_neighbours_Å": {"As–Cl": 2.52, "Au–Cl": 2.67, "Fr–Cl": 3.67}, "neighbours": {"Fr": "12 Cl at 3.67 Å [FrCl₁₂ cuboctahedron]", "As": "6 Cl at 2.52 Å [AsCl₆ octahedron]", "Au": "6 Cl at 2.67 Å [AuCl₆ octahedron]", "Cl": "1 As at 2.52 Å, 1 Au at 2.67 Å (As–Cl–Au 180°) and 4 Fr at 3.67 Å"}, "lowest_mixture_of_other_formulas": [{"formula": "Fr3As2Cl9", "space_group": "P-3m1", "share_of_atoms": 0.7, "formation_energy_eV_per_atom": -1.578, "structure_is_by_analogy": true}, {"formula": "FrAuCl3", "space_group": "I4/mmm", "share_of_atoms": 0.25, "formation_energy_eV_per_atom": -1.301, "structure_is_by_analogy": true}, {"formula": "Au", "share_of_atoms": 0.05}], "energy_above_that_mixture_meV_per_atom": 91}, "structure": {"cell": {"a": 10.385}, "sites": [["Fr", "8c", 0.25, 0.25, 0.25], ["As", "4a", 0, 0, 0], ["Au", "4b", 0.5, 0.5, 0.5], ["Cl", "24e", 0.2426, 0, 0]], "relaxed_in": "r²SCAN+rVV10", "before_relaxation": {"source": "a guess, made by putting other elements into a known structure and scaling its cell", "space_group": "Fm-3m", "cell": {"a": 10.505}, "sites": [["Fr", "8c", 0.25, 0.25, 0.25], ["As", "4a", 0, 0, 0], ["Au", "4b", 0.5, 0.5, 0.5], ["Cl", "24e", 0.2604, 0, 0]]}}, "notes_on_the_results": {"notes": ["DFT reaches this structure both by itself and after a learned potential has taken the relaxation's first steps. No distortion of lower symmetry was looked for, except any that an order of spins or orbitals brings, so the crystal may be unstable against one.", "With a gap as narrow as this crystal's, r²SCAN+rVV10 can put the wrong valley lowest, as it does in Ge.", "Through its 6 Cl, As shares corners with 6 Au. Through its 6 Cl, Au shares corners with 6 As. That count leaves out Fr.", "The formation energy is relative to bcc Fr (a calculated form, as the solid has never been made), fcc Au, grey As and Cl₂ molecules.", "No moments survive from a start with parallel spins.", "The band gap is indirect, from X to L. The least direct gap lies at a point near k = (0.77, 0.5, 0.23). Here k is in the reciprocal axes of the conventional cell.", "In r²SCAN+rVV10, a gap as narrow as this crystal's is often half the real one, or less."]}, "run_times": {"relaxation_and_ground_state": ["The learned potential PET-MAD, first guess at the structure, which DFT may not use (10 atoms): 11 s on 4 vCPUs (Intel Xeon).", "Our DFT code, r²SCAN+rVV10 single point, 4 runs (10 atoms): from 27 s (4×4×4 k-mesh) to 69 s (3×3×3 k-mesh, spin-polarised) on 4 vCPUs (Intel Xeon), summing to 3.1 min.", "Our DFT code, r²SCAN+rVV10 relaxation, 2 runs (10 atoms, 3×3×3 k-mesh): 65 s (3 steps) and 1.7 min (5 steps) on 4 vCPUs (Intel Xeon).", "Our DFT code, r²SCAN+rVV10 single point with band energies, 2 runs (10 atoms, 5×5×5 k-mesh): 31 s (bands at 34 k-points) and 44 s (bands at 30 k-points) on 4 vCPUs (Intel Xeon).", "Our DFT code, r²SCAN+rVV10 single point with band energies (10 atoms, 5×5×5 k-mesh, bands at 48 k-points): 5 s on 16 vCPUs (AMD EPYC).", "Our DFT code, r²SCAN+rVV10+SOC single point with band energies (10 atoms, 4×4×4 k-mesh, bands at 9 k-points): 57 s on 16 vCPUs (Intel Xeon).", "Together these used 46 vCPU-minutes."]}}